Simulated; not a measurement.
{"formula": "LiCeTe2", "space_group": "R-3m", "property": "relaxed structure and formation energy", "method": {"name": "r²SCAN+rVV10", "program": "dft"}, "notes": ["A learned potential took the relaxation's first steps, and DFT finished it. No distortion of lower symmetry was looked for, except any that an order of spins or orbitals brings, so the crystal may be unstable against one.", "The values with spin–orbit coupling rest on a further run, with no atom moved and the spins started along c. All the others leave it out.", "The hull is built from a list of measured and predicted phases of these elements, in the same method. Most of those were relaxed by a learned potential and then loosely by DFT, which in a few left the potential's cell as it was.", "The formation energy is relative to bcc Li, fcc Ce and trigonal Te.", "Our list of phases has no other structure of this formula, so none was compared.", "r²SCAN leaves the 4f electron of trivalent Ce at the Fermi level, which can make an insulator a metal. A partly filled 4f shell has several states in r²SCAN, and a calculation can end in one that is up to 0.1 eV per atom above the lowest.", "Its gap is called direct or indirect in the zone of the magnetic cell, which is twice as large as the crystal's primitive cell and folds its bands.", "r²SCAN+rVV10 can choose the wrong magnetic order, or give one to a crystal that really has none.", "The moment on Ce is the spin alone, without the orbital moment, which opposes the spin and is usually larger."], "caution": "Some of these results are doubtful; see the notes after them.", "structure": {"cell": {"a": 4.495, "c": 21.1}, "sites": [["Li", "3a", 0, 0, 0], ["Ce", "3b", 0, 0, 0.5], ["Te", "6c", 0, 0, 0.2541]], "relaxed_in": "r²SCAN+rVV10", "before_relaxation": {"source": "a calculated one from the Alexandria database", "space_group": "R-3m", "cell": {"a": 4.479, "c": 21.162}, "sites": [["Li", "3a", 0, 0, 0], ["Ce", "3b", 0, 0, 0.5], ["Te", "6c", 0, 0, 0.2541]]}}, "values": {"formation_energy_eV_per_atom": -1.514, "energy_above_hull_meV_per_atom": 15, "cohesive_energy_eV_per_atom": 4.26, "band_gap_eV": 0.85, "gap_is_direct": true, "least_direct_gap_eV": 0.85, "density_g_per_cm3": 5.43, "volume_Å3_per_atom": 30.77, "magnetic_order": "antiferromagnetic", "kind_of_order_is_decided_in_this_method": true, "net_moment_μB_per_formula_unit": 0.0, "formation_energy_with_spin_orbit_eV_per_atom": -1.506, "band_gap_with_spin_orbit_eV": 0.8, "dimensions_of_bonding": 3, "is_polar": false, "nearest_neighbours_Å": {"Li–Te": 3.09, "Ce–Te": 3.18}, "neighbours": {"Li": "6 Te at 3.09 Å [LiTe₆ octahedron, angles 87 to 93°]", "Ce": "6 Te at 3.18 Å [CeTe₆ octahedron]", "Te": "3 Li at 3.09 Å and 3 Ce at 3.18 Å"}, "lowest_mixture_of_other_formulas": [{"formula": "Ce2Te3", "space_group": "Pnma", "share_of_atoms": 0.625, "formation_energy_eV_per_atom": -1.74, "structure_is_from": "the Materials Project"}, {"formula": "Li2Te", "space_group": "Fm-3m", "share_of_atoms": 0.375, "formation_energy_eV_per_atom": -1.178, "structure_is_from": "the Materials Project"}], "energy_above_that_mixture_meV_per_atom": 15}, "notes_on_the_results": {"notes": ["Through its 6 Te, Li shares edges with 6 Li and 6 Ce, and corners with 6 Ce. Through its 6 Te, Ce shares edges with 6 Li and 6 Ce, and corners with 6 Li.", "The relaxed crystal is itself among the listed phases, one built by analogy with a form of RbCeTe₂.", "Beside the open 4f shell of trivalent Ce, the gap in r²SCAN+rVV10 usually opens at the 4f levels, and one of this size was typically a third of HSE06's in our tests."], "on_the_method": {"known_error": "On compounds with a large volume per atom in our tests, it missed measured formation enthalpies by 0.06 eV per atom and volumes by 1.7% on average. Its competing phases and elements may have used any of our builds. Put on one zero, their energies agreed within 0.13 meV per atom in nine of ten, but about one magnetic run in fifty ended in another state."}}, "run_times": {"relaxation_and_ground_state": ["The learned potential PET-MAD, first guess at the structure, which DFT may not use (4 atoms): 13 s on 4 vCPUs (Intel Xeon).", "r²SCAN+rVV10 single point, 8 runs (spin-polarised): from 17 s (4 atoms, 108 k-points, light settings) to 38 s (8 atoms, 64 k-points, light settings) on 4 vCPUs (Intel Xeon), summing to 3.6 min.", "r²SCAN+rVV10 single point (8 atoms, 196 k-points, spin-polarised): 35 s on 16 vCPUs (Intel Xeon).", "r²SCAN+rVV10 relaxation (4 atoms, 196 k-points, spin-polarised, 6 steps): 91 s on 4 vCPUs (Intel Xeon).", "r²SCAN+rVV10 single point (4 atoms, 108 k-points, light settings): 5 s on 4 vCPUs (Intel Xeon).", "r²SCAN+rVV10 single point with band energies, 2 runs (8 atoms, 196 k-points, spin-polarised): 54 s (bands at 34 k-points) and 62 s (bands at 142 k-points) on 16 vCPUs (Intel Xeon).", "r²SCAN+rVV10 single point with band energies (8 atoms, 60 k-points, bands at 10 k-points, spin-polarised): 62 s on 4 vCPUs (Intel Xeon).", "r²SCAN+rVV10+SOC single point with band energies (8 atoms, 60 k-points, bands at 10 k-points): 3.3 min on 16 vCPUs (Intel Xeon).", "Together these used 2.0 vCPU-hours."]}}